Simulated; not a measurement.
{"series": "Exchange of X in GeX4 with NH3, in the gas", "what_changes": "the ligand X", "about": "These values are gathered from the members' own records, and the series may have further members that aren't given here. A pair of members is compared in the methods that have both. The methods disagree on it if two put it in opposite orders, each by more than any stated margin, and it's otherwise too close to tell if one is within that margin. Signs are counted likewise. A percentage is null where the mean size is within the margin. Agreement between methods doesn't show that they're right.", "quantities": [{"quantity": "the reaction's enthalpy at 298 K, in kJ/mol", "methods_and_checks": ["Single points, in Gaussian bases, on PBE0-D3(BJ) structures, with shared vibrational and spin–orbit terms. CCSD(T) is in a triple-zeta basis, with MP2's correction to quadruple zeta. A member may never have been made. The check that follows covers only the members that are marked as within it. On 30 measured exchange enthalpies (nearly all the mean, per ligand, of replacing all of a centre's halides, methyls or hydrides with HF or water), ωB97M-V is off by a mean of 5 kJ/mol (11%), and passes the marks that were set beforehand."], "members": [{"member": "GeH4 (X = H)", "ωB97M-V": 20.3, "PBE0-D3(BJ)": 22.8, "r²SCAN-D4": 18.4, "ωB97M(2)": 18.6, "CCSD(T)": 17.4}, {"member": "GeMe4 (X = Me)", "ωB97M-V": -23.6, "PBE0-D3(BJ)": -21.2, "r²SCAN-D4": -25.7, "ωB97M(2)": -24.8, "CCSD(T)": -24.1}, {"member": "GeEt4 (X = Et)", "ωB97M-V": -23.5, "PBE0-D3(BJ)": -21.6, "r²SCAN-D4": -26.4, "ωB97M(2)": -24.7, "CCSD(T)": -22.7}, {"member": "GeF4 (X = F)", "ωB97M-V": 18.4, "PBE0-D3(BJ)": 15.9, "r²SCAN-D4": 24.7, "ωB97M(2)": 19.9, "CCSD(T)": 15.2}, {"member": "GeCl4 (X = Cl)", "ωB97M-V": 36.5, "PBE0-D3(BJ)": 38.6, "r²SCAN-D4": 38.1, "ωB97M(2)": 35.5, "CCSD(T)": 33.1}, {"member": "GeBr4 (X = Br)", "ωB97M-V": 48.0, "PBE0-D3(BJ)": 53.0, "r²SCAN-D4": 49.9, "ωB97M(2)": 48.8, "CCSD(T)": 45.9}, {"member": "GeI4 (X = I)", "ωB97M-V": 59.4, "PBE0-D3(BJ)": 67.5, "r²SCAN-D4": 60.7, "ωB97M(2)": 62.0, "CCSD(T)": 59.9}, {"member": "Ge(NMe2)4 (X = NMe2, dimethylamido)", "ωB97M-V": 5.0, "PBE0-D3(BJ)": 2.9, "r²SCAN-D4": 2.7, "ωB97M(2)": 5.1, "CCSD(T)": 6.1}, {"member": "Ge(NEtMe)4 (X = NEtMe, ethylmethylamido)", "ωB97M-V": 10.9, "PBE0-D3(BJ)": 7.7, "r²SCAN-D4": 6.8, "ωB97M(2)": 9.5}, {"member": "Ge(NEt2)4 (X = NEt2, diethylamido)", "ωB97M-V": 1.4, "PBE0-D3(BJ)": -3.2, "r²SCAN-D4": -4.8, "ωB97M(2)": -0.5}, {"member": "Ge(OMe)4 (X = OMe, methoxo)", "ωB97M-V": 21.0, "PBE0-D3(BJ)": 18.2, "r²SCAN-D4": 24.3, "ωB97M(2)": 23.3, "CCSD(T)": 22.8}, {"member": "Ge(OEt)4 (X = OEt, ethoxo)", "ωB97M-V": 27.2, "PBE0-D3(BJ)": 23.7, "r²SCAN-D4": 30.1, "ωB97M(2)": 29.1, "CCSD(T)": 28.8}, {"member": "Ge(OiPr)4 (X = OiPr, isopropoxo)", "ωB97M-V": 30.4, "PBE0-D3(BJ)": 26.3, "r²SCAN-D4": 32.5, "ωB97M(2)": 32.0}, {"member": "Ge(OtBu)4 (X = OtBu, tert-butoxo)", "ωB97M-V": 36.2, "PBE0-D3(BJ)": 30.1, "r²SCAN-D4": 35.0, "ωB97M(2)": 36.2}], "agreement": {"margin": 4.0, "all methods": {"on_each_member's_sign": {"agree": 12, "disagree": 0, "too_close_to_tell": 2}, "on_each_pair's_order": {"agree": 80, "disagree": 2, "too_close_to_tell": 9}}, "PBE0-D3(BJ) against ωB97M-V": {"on_each_member's_sign": {"agree": 12, "disagree": 0, "too_close_to_tell": 2}, "on_each_pair's_order": {"agree": 81, "disagree": 0, "too_close_to_tell": 10}, "mean_difference": -0.493, "mean_absolute_difference_as_percent_of_the_mean_size": 14.1, "mean_absolute_difference_in_changes_between_members_as_percent_of_their_mean_size": 17.1}, "r²SCAN-D4 against ωB97M-V": {"on_each_member's_sign": {"agree": 12, "disagree": 0, "too_close_to_tell": 2}, "on_each_pair's_order": {"agree": 83, "disagree": 0, "too_close_to_tell": 8}, "mean_difference": -0.0929, "mean_absolute_difference_as_percent_of_the_mean_size": 11.1, "mean_absolute_difference_in_changes_between_members_as_percent_of_their_mean_size": 14.3}, "ωB97M(2) against ωB97M-V": {"on_each_member's_sign": {"agree": 13, "disagree": 0, "too_close_to_tell": 1}, "on_each_pair's_order": {"agree": 83, "disagree": 0, "too_close_to_tell": 8}, "mean_difference": 0.171, "mean_absolute_difference_as_percent_of_the_mean_size": 5.3, "mean_absolute_difference_in_changes_between_members_as_percent_of_their_mean_size": 6.8}, "CCSD(T) against ωB97M-V": {"on_each_member's_sign": {"agree": 10, "disagree": 0}, "on_each_pair's_order": {"agree": 41, "disagree": 0, "too_close_to_tell": 4}, "mean_difference": -0.63, "mean_absolute_difference_as_percent_of_the_mean_size": 6.3, "mean_absolute_difference_in_changes_between_members_as_percent_of_their_mean_size": 7.7}}}, {"quantity": "the saddle point's enthalpy over the separate reactants at 298 K, in kJ/mol", "methods_and_checks": ["Single points, in Gaussian bases, on PBE0-D3(BJ) structures, with shared vibrational and spin–orbit terms. CCSD(T) is in a triple-zeta basis, with MP2's correction to quadruple zeta. A member may never have been made. The check that follows covers only the members that are marked as within it. A check on 9 measured activation energies (of β-hydride elimination from alkyls of B, Al and Ga, and of the decay of SiH4, Si2H6 and GeH4) missed its marks, as only 5 gave a saddle in PBE0. With ωB97M-V added for such saddles, 9 of the same cases give one, and ωB97M-V is off by a mean of 10 kJ/mol (6.3%), and most on Si2H6, whose saddle lies under its products. Its changes between like molecules are 83% off, and too few are clear for a verdict. Any complex of the two reactants isn't calculated here. Where a Lewis acid meets a base such as NH3 or H2O, the barrier from their complex can be higher by 100 kJ/mol or more."], "members": [{"member": "GeH4 (X = H)", "ωB97M-V": 212.7, "PBE0-D3(BJ)": 197.5, "r²SCAN-D4": 198.1, "ωB97M(2)": 218.3, "CCSD(T)": 221.3}, {"member": "GeMe4 (X = Me)", "ωB97M-V": 228.7, "PBE0-D3(BJ)": 218.7, "r²SCAN-D4": 215.6, "ωB97M(2)": 234.6, "CCSD(T)": 236.1}, {"member": "GeEt4 (X = Et)", "ωB97M-V": 232.0, "PBE0-D3(BJ)": 220.9, "r²SCAN-D4": 217.2, "ωB97M(2)": 237.5, "CCSD(T)": 238.7}, {"member": "GeF4 (X = F)", "ωB97M-V": 35.9, "PBE0-D3(BJ)": 28.8, "r²SCAN-D4": 25.1, "ωB97M(2)": 41.8, "CCSD(T)": 43.8}, {"member": "GeCl4 (X = Cl)", "ωB97M-V": 67.8, "PBE0-D3(BJ)": 58.5, "r²SCAN-D4": 57.7, "ωB97M(2)": 70.9, "CCSD(T)": 72.1}, {"member": "GeBr4 (X = Br)", "ωB97M-V": 65.8, "PBE0-D3(BJ)": 58.8, "r²SCAN-D4": 59.3, "ωB97M(2)": 67.4, "CCSD(T)": 68.5}, {"member": "Ge(NMe2)4 (X = NMe2, dimethylamido)", "ωB97M-V": 123.5, "PBE0-D3(BJ)": 111.1, "r²SCAN-D4": 105.7, "ωB97M(2)": 125.8, "CCSD(T)": 128.1}, {"member": "Ge(NEtMe)4 (X = NEtMe, ethylmethylamido)", "ωB97M-V": 135.5, "PBE0-D3(BJ)": 123.5, "r²SCAN-D4": 116.4, "ωB97M(2)": 134.5}, {"member": "Ge(NEt2)4 (X = NEt2, diethylamido)", "ωB97M-V": 144.4, "PBE0-D3(BJ)": 134.6, "r²SCAN-D4": 126.7, "ωB97M(2)": 145.2}, {"member": "Ge(OMe)4 (X = OMe, methoxo)", "ωB97M-V": 67.9, "PBE0-D3(BJ)": 58.5, "r²SCAN-D4": 53.7, "ωB97M(2)": 72.0, "CCSD(T)": 74.2}, {"member": "Ge(OEt)4 (X = OEt, ethoxo)", "ωB97M-V": 72.5, "PBE0-D3(BJ)": 62.9, "r²SCAN-D4": 58.5, "ωB97M(2)": 75.7, "CCSD(T)": 77.5}, {"member": "Ge(OiPr)4 (X = OiPr, isopropoxo)", "ωB97M-V": 73.3, "PBE0-D3(BJ)": 64.5, "r²SCAN-D4": 61.2, "ωB97M(2)": 77.8}, {"member": "Ge(OtBu)4 (X = OtBu, tert-butoxo)", "ωB97M-V": 111.3, "PBE0-D3(BJ)": 100.2, "r²SCAN-D4": 97.8, "ωB97M(2)": 114.8}], "agreement": {"margin": 4.0, "all methods": {"on_each_member's_sign": {"agree": 13, "disagree": 0}, "on_each_pair's_order": {"agree": 68, "disagree": 1, "too_close_to_tell": 9}}, "PBE0-D3(BJ) against ωB97M-V": {"on_each_member's_sign": {"agree": 13, "disagree": 0}, "on_each_pair's_order": {"agree": 73, "disagree": 0, "too_close_to_tell": 5}, "mean_difference": -10.2, "mean_absolute_difference_as_percent_of_the_mean_size": 8.5, "mean_absolute_difference_in_changes_between_members_as_percent_of_their_mean_size": 3.3}, "r²SCAN-D4 against ωB97M-V": {"on_each_member's_sign": {"agree": 13, "disagree": 0}, "on_each_pair's_order": {"agree": 69, "disagree": 0, "too_close_to_tell": 9}, "mean_difference": -13.7, "mean_absolute_difference_as_percent_of_the_mean_size": 11.3, "mean_absolute_difference_in_changes_between_members_as_percent_of_their_mean_size": 5.2}, "ωB97M(2) against ωB97M-V": {"on_each_member's_sign": {"agree": 13, "disagree": 0}, "on_each_pair's_order": {"agree": 72, "disagree": 0, "too_close_to_tell": 6}, "mean_difference": 3.46, "mean_absolute_difference_as_percent_of_the_mean_size": 3.0, "mean_absolute_difference_in_changes_between_members_as_percent_of_their_mean_size": 3.2}, "CCSD(T) against ωB97M-V": {"on_each_member's_sign": {"agree": 9, "disagree": 0}, "on_each_pair's_order": {"agree": 31, "disagree": 0, "too_close_to_tell": 5}, "mean_difference": 5.94, "mean_absolute_difference_as_percent_of_the_mean_size": 4.8, "mean_absolute_difference_in_changes_between_members_as_percent_of_their_mean_size": 2.6}}}]}